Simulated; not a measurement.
{"formula": "MgTe2O5", "space_group": "Pbcn", "property": "phonon spectrum", "method": {"name": "harmonic phonons by finite displacements in r²SCAN", "program": "The DFT code for the forces and phonopy 4.13 for the interpolation, with our own scripts for the force constants and sums", "known_error": "In our tests of r²SCAN on insulators without moments, the highest optical frequency at Γ, without any longitudinal shift, was typically 1.3% from the measured one (91 crystals) and the entropy at 298 K 1.2% (62), with nine in ten within about 6 and 4%, but one soft polar mode was 30% too low."}, "notes": ["The force constants are from frozen waves at 8 distinct wavevectors, on a superlattice that is at least 11 Å across.", "The LO–TO splitting is from Born charges and ε∞ found by perturbation theory with r²SCAN.", "The sums over the modes are given whether or not the crystal survives to each temperature, and leave out anharmonicity and thermal expansion.", "An instability between the calculated wavevectors could be missed, as could a weak one to a uniform strain.", "The Debye temperature is that of a Debye spectrum with the same mean frequency, and can lie far from the usual one, which rests on the sound waves.", "The dispersion's lines are in the reciprocal axes of the conventional cell, and run from Γ up to the wave that doubles the primitive cell. A point with * is interpolated, which is least sure for the lowest branches, and can make a real mode imaginary. At ζ = 0 the longitudinal modes have their shift for that direction. Only the lowest and the highest modes are listed, and … stands for the rest.", "Wavevectors q are in the reciprocal axes of the conventional cell.", "The values leave out spin–orbit coupling.", "The remaining notes are on the crystal's structure and ground state.", "The gap in r²SCAN is typically 20 to 30% too narrow, by our tests."], "structure": {"cell": {"a": 7.291, "b": 10.697, "c": 5.988}, "sites": [["Mg", "4c", 0, 0.0574, 0.25], ["Te", "8d", 0.1347, 0.3455, 0.009], ["O", "4c", 0, 0.4372, 0.25], ["O", "8d", 0.1485, 0.066, 0.5504], ["O", "8d", 0.1897, 0.2051, 0.1832]], "relaxed_in": "r²SCAN", "starting_structure": "a measured one from the Crystallography Open Database"}, "values": {"has_imaginary_modes": false, "highest_frequency_cm-1": 817, "optical_frequencies_at_gamma_cm-1": [41, 57, 61, 71, 83, 92, 95, 99, 110, 116, 116, 119, 121, 121, 127, 133, 134, 136, 138, 144, 158, 158, 159, 160, 165, 175, 183, 186, 188, 200, 205, 218, 221, 224, 236, 245, 248, 251, 252, 255, 259, 267, 287, 291, 298, 304, 307, 311, 312, 314, 326, 329, 331, 344, 345, 360, 366, 367, 368, 380, 380, 401, 404, 411, 413, 417, 418, 423, 430, 431, 442, 444, 485, 510, 519, 576, 576, 670, 677, 677, 682, 686, 699, 711, 739, 761, 764, 777, 780, 787, 788, 805, 816], "frequencies_at_zone_boundary_cm-1": {"q = (0, 1/2, 0)": [31, 31, 42, 42, 68, 68, 71, 71, 76, 76, 97, 97, 111, 111, 128, 128, 128, 128, 129, 129, 141, 141, 154, 154, 156, 156, 171, 171, 171, 171, 194, 194, 199, 199, 217, 217, 224, 224, 247, 247, 259, 259, 268, 268, 270, 270, 285, 285, 304, 304, 314, 314, 320, 320, 345, 345, 352, 352, 352, 352, 370, 370, 386, 386, 407, 407, 415, 415, 419, 419, 421, 421, 442, 442, 487, 487, 513, 513, 577, 577, 672, 672, 680, 680, 705, 705, 751, 751, 766, 766, 784, 784, 789, 789, 811, 811], "q = (1/2, 0, 1/2)": [59, 59, 59, 59, 81, 81, 81, 81, 97, 97, 97, 97, 113, 113, 113, 113, 125, 125, 125, 125, 141, 141, 141, 141, 163, 163, 163, 163, 190, 190, 190, 190, 214, 214, 214, 214, 236, 236, 236, 236, 274, 274, 274, 274, 278, 278, 278, 278, 296, 296, 296, 296, 335, 335, 335, 335, 361, 361, 361, 361, 367, 367, 367, 367, 401, 401, 401, 401, 425, 425, 425, 425, 446, 446, 446, 446, 551, 551, 551, 551, 685, 685, 685, 685, 723, 723, 723, 723, 765, 765, 765, 765, 801, 801, 801, 801], "q = (1/2, 1/2, 1/2)": [61, 61, 61, 61, 75, 75, 75, 75, 98, 98, 98, 98, 113, 113, 113, 113, 120, 120, 120, 120, 147, 147, 147, 147, 163, 163, 163, 163, 192, 192, 192, 192, 210, 210, 210, 210, 243, 243, 243, 243, 267, 267, 267, 267, 280, 280, 280, 280, 301, 301, 301, 301, 326, 326, 326, 326, 357, 357, 357, 357, 373, 373, 373, 373, 404, 404, 404, 404, 426, 426, 426, 426, 444, 444, 444, 444, 549, 549, 549, 549, 687, 687, 687, 687, 721, 721, 721, 721, 766, 766, 766, 766, 801, 801, 801, 801], "q = (1/2, 0, 0)": [61, 61, 64, 64, 77, 77, 87, 87, 91, 91, 93, 93, 104, 104, 126, 126, 126, 126, 133, 133, 141, 141, 151, 151, 162, 162, 163, 163, 178, 178, 187, 187, 211, 211, 219, 219, 225, 225, 246, 246, 256, 256, 267, 267, 277, 277, 277, 277, 300, 300, 308, 308, 318, 318, 348, 348, 356, 356, 365, 365, 374, 374, 385, 385, 406, 406, 409, 409, 414, 414, 427, 427, 450, 450, 464, 464, 554, 554, 570, 570, 673, 673, 679, 679, 694, 694, 727, 727, 761, 761, 790, 790, 793, 793, 816, 816], "q = (0, 0, 1/2)": [62, 62, 62, 62, 76, 76, 86, 86, 89, 89, 97, 97, 115, 115, 116, 116, 128, 128, 136, 136, 139, 139, 148, 148, 152, 152, 164, 164, 178, 178, 205, 205, 205, 205, 226, 226, 233, 233, 245, 245, 247, 247, 270, 270, 272, 272, 274, 274, 303, 303, 312, 312, 331, 331, 339, 339, 352, 352, 358, 358, 380, 380, 383, 383, 390, 390, 394, 394, 429, 429, 436, 436, 440, 440, 467, 467, 537, 537, 555, 555, 686, 686, 690, 690, 712, 712, 725, 725, 773, 773, 773, 773, 795, 795, 799, 799], "q = (1/2, 1/2, 0)": [63, 63, 66, 66, 74, 74, 76, 76, 90, 90, 100, 100, 110, 110, 128, 128, 132, 132, 133, 133, 137, 137, 149, 149, 153, 153, 171, 171, 178, 178, 198, 198, 203, 203, 212, 212, 230, 230, 244, 244, 256, 256, 265, 265, 279, 279, 283, 283, 290, 290, 305, 305, 329, 329, 336, 336, 362, 362, 362, 362, 378, 378, 385, 385, 402, 402, 407, 407, 421, 421, 424, 424, 456, 456, 460, 460, 555, 555, 564, 564, 674, 674, 677, 677, 696, 696, 737, 737, 754, 754, 791, 791, 794, 794, 814, 814], "q = (0, 1/2, 1/2)": [65, 65, 65, 65, 80, 80, 80, 80, 92, 92, 92, 92, 111, 111, 111, 111, 129, 129, 129, 129, 141, 141, 141, 141, 167, 167, 167, 167, 192, 192, 192, 192, 213, 213, 213, 213, 240, 240, 240, 240, 260, 260, 260, 260, 275, 275, 275, 275, 305, 305, 305, 305, 334, 334, 334, 334, 356, 356, 356, 356, 378, 378, 378, 378, 400, 400, 400, 400, 429, 429, 429, 429, 454, 454, 454, 454, 544, 544, 544, 544, 686, 686, 686, 686, 721, 721, 721, 721, 773, 773, 773, 773, 796, 796, 796, 796]}, "dispersion_cm-1": {"(ζ, 0, 0)": {"ζ = 0": [0, 0, 0, 41, 57, 71, 71, 83, 95, 99, 110, 115, 116, 116, 119, 121, 121, "…", 787, 788, 805, 805, 816], "ζ = 1/4*": [31, 36, 51, 57, 70, 74, 74, 85, 92, 98, 105, 106, 109, 112, 116, "…", 789, 791, 796, 812, 817], "ζ = 1/2": [61, 61, 64, 64, 77, 77, 87, 87, 91, 91, 93, 93, 104, 104, 126, 126, 126, 126, 133, 133, 141, 141, 151, 151, 162, 162, 163, 163, 178, 178, "…", 727, 727, 761, 761, 790, 790, 793, 793, 816, 816]}, "(0, ζ, 0)": {"ζ = 0": [0, 0, 0, 41, 57, 61, 71, 83, 92, 95, 99, 110, 116, 116, 119, 121, 121, "…", 787, 788, 789, 805, 816], "ζ = 1/4*": [20, 21, 38, 39, 52, 64, 70, 84, 85, 88, 96, 103, 109, 118, 122, "…", 786, 788, 789, 807, 815], "ζ = 1/2": [31, 31, 42, 42, 68, 68, 71, 71, 76, 76, 97, 97, 111, 111, 128, 128, 128, 128, 129, 129, 141, 141, 154, 154, 156, 156, 171, 171, 171, 171, 194, 194, "…", 751, 751, 766, 766, 784, 784, 789, 789, 811, 811]}, "(0, 0, ζ)": {"ζ = 0": [0, 0, 0, 41, 57, 61, 71, 83, 92, 95, 99, 110, 116, 116, 119, 121, 121, "…", 780, 787, 788, 805, 816], "ζ = 1/4*": [36, 39, 52, 61, 64, 71, 74, 88, 90, 93, 95, 106, 108, 116, 122, "…", 785, 786, 789, 802, 811], "ζ = 1/2": [62, 62, 62, 62, 77, 77, 86, 86, 89, 89, 97, 97, 115, 115, 116, 116, 128, 128, 136, 136, 139, 139, 148, 148, 152, 152, 164, 164, 178, 178, "…", 725, 725, 773, 773, 773, 773, 795, 795, 799, 799]}}, "density_of_states": {"bin_width_cm-1": 50, "percent_of_modes": [1, 10, 13, 9, 9, 9, 8, 9, 9, 2, 2, 2, 0, 5, 3, 7, 2]}, "mean_frequency_cm-1": 339, "mean_frequency_by_element_cm-1": {"Mg": 301, "Te": 182, "O": 409}, "debye_temperature_of_the_mean_frequency_K": 650, "widest_gap_cm-1": 51, "branch_groups": [{"branches": 76, "range_cm-1": [0, 490], "kinetic_energy_percent": {"O": 55, "Te": 30, "Mg": 16}}, {"branches": 4, "range_cm-1": [510, 618], "kinetic_energy_percent": {"O": 93}}, {"branches": 16, "range_cm-1": [669, 817], "kinetic_energy_percent": {"O": 91}}], "zero_point_energy_meV_per_atom": 63.0, "vibrational_free_energy_meV_per_atom": {"50 K": 63, "100 K": 61, "200 K": 50, "298 K": 31, "600 K": -64, "1000 K": -244}, "vibrational_entropy_J_per_K_mol_atoms": {"50 K": 1.9, "100 K": 6.2, "200 K": 14.9, "298 K": 22.0, "600 K": 37.1, "1000 K": 49.2}, "isochoric_heat_capacity_J_per_K_mol_atoms": {"50 K": 3.8, "100 K": 9.1, "200 K": 15.9, "298 K": 19.5, "600 K": 23.2, "1000 K": 24.3}, "isochoric_specific_heat_at_298_K_J_per_g_K": 0.433, "mean_on_site_force_constant_N_per_m": {"Mg": 141, "Te": 457, "O": 205}, "rms_displacement_along_one_axis_at_298_K_Å": {"Mg": 0.086, "Te": 0.08, "O": 0.107}, "rms_displacement_along_one_axis_at_0_K_Å": {"Mg": 0.052, "Te": 0.034, "O": 0.063}, "rms_displacement_by_axis_at_298_K_Å": {"Mg": {"a": 0.089, "b": 0.086, "c": 0.084}, "Te": {"a": 0.075, "b": 0.079, "c": 0.086}, "O": {"a": 0.108, "b": 0.1, "c": 0.113}}}, "ground_state": {"method": "r²SCAN", "program": "dft", "energy_above_hull_meV_per_atom": 10, "magnetic_order": "none"}, "notes_on_the_results": {"notes": ["The optical frequencies at Γ are without the shift of the longitudinal modes, which takes none above the highest.", "The zone's boundary is listed only where a wave doubles the cell. The softest mode there has 76% of its kinetic energy on Te and 22% on O, and moves the atoms mostly along c. O moves furthest."]}, "run_times": {"this_property": ["r²SCAN single point, 112 runs: from 18 s (32 atoms, 64 k-points) to 98 s (64 atoms, 32 k-points) on 16 vCPUs (AMD EPYC), summing to 1.8 h.", "r²SCAN DFPT permittivity and Born charges with their ground state (32 atoms, 36 k-points, further k-points of its own for the field's response): 56 s on 16 vCPUs (Intel Xeon).", "phonopy, phonon spectrum and thermal properties from given force constants (32 atoms): 7 s on 4 vCPUs (AMD EPYC).", "phonopy, phonon density of states from given force constants (32 atoms): 4 s on 4 vCPUs (AMD EPYC).", "phonopy, phonon dispersion from given force constants (32 atoms): 2 s on 4 vCPUs (AMD EPYC).", "Together these used 29 vCPU-hours."]}}